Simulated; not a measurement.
{"reaction": "[Ce(SO₄)(H₂O)₇]²⁺ + H₂O ⇌ [Ce(SO₄)(OH)(H₂O)₇]⁺ + H⁺", "what": "Loss of a proton from Ce(IV) with 1 × sulfate, at a net charge of +2", "ligand": {"name": "sulfate", "as_a_neutral_molecule": "H₂SO₄", "SMILES_without_its_movable_protons,_and_with_its_donors_numbered": "[O-:1]S([O-:2])(=[O:3])=[O:4]"}, "about": "An equilibrium in water at 25 °C and infinite dilution, of the sort that decides what wet etches, cleans and polishes dissolve and keep in solution. A complex here has one central atom, and is given in its lowest form found, with whatever number of bound waters that has. Ions and ligands are crossed to fill series, so many of these species would really precipitate, polymerise or react further, or form too slowly to be seen, and none of that is considered.", "series": ["Loss of a proton from M(IV) with 1 × sulfate, at a net charge of +2", "Loss of a proton from Ce(IV) with 1 × L, at a net charge of +2", "Loss of a proton from Ce(IV) with n × sulfate, at a net charge of +4 − 2n", "Loss of a proton from Ce(IV) with 1 × sulfate, at a net charge of q"], "method": {"solvent": "There are two models of the water, both inside a continuum. The fuller one gives each solute 12 explicit outer waters, beyond any that are bound to its centre. The other has no outer waters. The continuum has no hydrogen bonds, and hydrates small or highly charged ions too weakly, so without outer waters a reaction that neutralises charge is often too favourable by many powers of ten.", "structures": "The learned potential OrbMol-v2, with a cheap continuum and corrections from DFT, searched the number of bound waters, the donors, the protons' places, the shape and the conformation. The lowest forms were then relaxed in B3LYP-D4 by PySCF, in C-PCM water with SMD's radii, with def2-SVP on H to F, def2-TZVP on heavier atoms (less the main groups' f functions), and diffuse functions on N, chalcogens and halogens. They were ranked by their free energy in ωB97M-V, the main method, less 8 kJ/mol for each bound water, which is our estimate of its gain from outer waters. The lowest was given outer waters, as were any close second and any likely form with one or two more bound waters, which may last only among outer ones. The lowest of those was then taken, by that method and the potential's vibrations, or by DFT's own where those were in doubt. It's used in every method. The model with no outer waters uses the form from which that cluster was begun, which needn't be its own lowest. Except under its clusters, a species is described below as it is with no outer waters.", "outer_waters": "The learned potential searched about 250 arrangements of the outer waters on that form, and B3LYP-D4 relaxed the whole of the likeliest cluster in which the solute keeps its protons and ligands. Its vibrations are from one-sided differences of DFT's forces, less the potential's estimate of their anharmonic error. A solute X has the chemical potential of X(H₂O)₁₂, less that of (H₂O)₁₂ at a twelfth of the liquid's concentration. One minimum so stands for the liquid's many arrangements. Bound waters may come off as it relaxes, which leaves more than 12 outer ones, and those further ones are subtracted at water's own chemical potential. The solute's conformation isn't searched again among the waters, so it may keep an inner hydrogen bond that they would really open. A free ligand, or an ion with only water's ligands, usually has the mean of two or three independent searches. Any CCSD(T) value with outer waters is ωB97M-V's, plus what CCSD(T) changes in the reaction without them, in which each proton is for this counted as H₃O⁺ less H₂O. There is none if a species has another form among the waters.", "free_energies": "All methods share the terms for nuclear motion: a rigid rotor with B3LYP-D4's unscaled harmonic vibrations, from differences of its forces, with Grimme's free-rotor entropy for modes under about 100 cm⁻¹. Small imaginary wavenumbers, which waters' nearly free turns often give, count as real. The terms include the spin's multiplicity and the symmetry number, which for a complex and its clusters is that of its donors on the nearest ideal polyhedron, halved if it's chiral and its ligand isn't. A linear complex has the whole molecule's, if that is larger. Other forms, conformers and orbital degeneracy aren't counted. Solutes are at 1 mol/L, and water is the pure liquid.", "stand_ins": "So it searched again, with a closed-shell element standing in for the centre, for the forms and outer waters of [Ce(SO₄)(H₂O)₇]²⁺, and for the forms and outer waters of [Ce(SO₄)(OH)(H₂O)₇]⁺. DFT relaxed both results with the real element, and the second was taken if it was clearly lower or a new form.", "energies": "Final energies are single points by PySCF, in the def2-TZVPD basis with density fitting, in SMD's continuum of water at 25 °C, with SMD18's radii for Br and I and at least 2 Å for each metal. Elements past Kr have def2's scalar-relativistic core potentials, and there is no other relativity, no spin–orbit coupling and no counterpoise correction. The second continuum is C-PCM, with 1.2 times the van der Waals radii (1.32 Å for H, and at least 2.4 Å for metals) and no surface tensions. The values in a vacuum are on the same structures. There most ions with two or more negative charges don't bind their last electrons, which only the basis holds in. Ce has def2-TZVP, with no diffuse functions.", "water": "With outer waters, a water molecule's chemical potential is the step from (H₂O)₁₂ to (H₂O)₁₃, by the means of about 16 searches of each. Without them, it's that of one molecule in the continuum, at 55.34 mol/L.", "protons": "With outer waters, the proton's chemical potential is calculated, as the step from (H₂O)₁₂ to H⁺(H₂O)₁₂. Without them it isn't calculated: its hydration free energy is −1112.5 kJ/mol, which Tissandier and colleagues derived from measurements (as given by Kelly, Cramer and Truhlar, J. Phys. Chem. B 111, 408).", "properties": "Charges, spins and Wiberg's bond orders are of ωB97M-V's orbitals in SMD, in intrinsic atomic orbitals that are built on the free atoms' Hartree–Fock orbitals. The frontier levels are that calculation's too, where the lowest empty one is often a diffuse state, and the dipole is about the centre of mass.", "tests": "Of 464 species that were searched again with twice the starts, 13 came out over 14 kJ/mol lower with outer waters, which is 2.5 powers of ten in a constant, and 13 as much higher. The largest fall was 25 kJ/mol. Of 925 searches of outer waters on ions that had several, 1 ended over 25 kJ/mol above their middle one, or the lower of two. Such a stray is left out, but wouldn't be noticed in a complex with a ligand, which nearly always has only one. In 189 reactions with no outer waters, ωB97M-V/def2-QZVPPD was 2.9 kJ/mol from the main method on average (4.2% of their free energies' mean size). In 189 reactions with no outer waters, ωB97M-V by Psi4 was 0.9 kJ/mol from the main method on average (1.3% of their free energies' mean size).", "runs": "The runs below include those on rival forms, whose warnings needn't apply to the forms that are used."}, "results": [{"model": "with 12 outer waters", "equation": "[Ce(SO₄)(H₂O)₇]²⁺ + H₂O ⇌ [Ce(SO₄)(OH)(H₂O)₇]⁺ + H⁺", "known_error": "Against 183 pKa values of complexes and oxoacids that were measured, or follow from measured constants, ωB97M-V's values with 12 outer waters were 1.6 powers of ten off on average (26% of their mean size), with a mean error of −0.3. The other methods' average misses were: PBE0-D3(BJ) 2.2, r²SCAN-D4 2.6, CCSD(T) 2.1 (on 81). Between like-charged cases that differ only in the ion or the ligand, the 1548 changes were off by 55% of their measured mean size, and 90% of the 1221 of a power of ten or more had the right sign. Within one oxidation state, the 563 changes were off by 80% of their measured mean size, and 85% of the 362 of a power of ten or more had the right sign. The check of ωB97M-V, whose marks were 2 powers of ten, 50% and 85%, was missed. For the 27 with this case's charges, the mean error was −0.4, with a standard deviation of 1.6. Too few have this ion or this ligand to give an error for those.", "scatter": "Independent searches of one solute's outer waters scatter by about 6 kJ/mol, which here is a standard deviation of about 1.4 in the value.", "pKa": {"ωB97M-V": -0.7, "PBE0-D3(BJ)": 0.3, "r²SCAN-D4": -0.7}, "agreement": "The 3 methods differ in sign, and span 1.0. They share the structures and the model of the water, whose errors aren't in that spread."}, {"model": "with no outer waters", "equation": "[Ce(SO₄)(H₂O)₇]²⁺ + H₂O ⇌ [Ce(SO₄)(OH)(H₂O)₇]⁺ + H⁺", "known_error": "Against 184 pKa values of complexes and oxoacids that were measured, or follow from measured constants, ωB97M-V's values with no outer waters were 3.7 powers of ten off on average (61% of their mean size), with a mean error of −1.6. The other methods' average misses were: PBE0-D3(BJ) 3.7, r²SCAN-D4 3.6, LC-ωPBE-D3(BJ) 3.8, CCSD(T) 4.3 (on 98). Between like-charged cases that differ only in the ion or the ligand, the 1583 changes were off by 91% of their measured mean size, and 87% of the 1256 of a power of ten or more had the right sign. Within one oxidation state, the 564 changes were off by 118% of their measured mean size, and 85% of the 363 of a power of ten or more had the right sign. The check of ωB97M-V, whose marks were 2 powers of ten, 50% and 85%, was missed. For the 27 with this case's charges, the mean error was −3.1, with a standard deviation of 2.6. Too few have this ion or this ligand to give an error for those.", "pKa": {"ωB97M-V": -3.2, "PBE0-D3(BJ)": -1.3, "r²SCAN-D4": -1.9, "LC-ωPBE-D3(BJ)": -1.3}, "agreement": "The 4 methods agree in sign, and span 1.9, or 59% of ωB97M-V's value. They share the structures and the model of the water, whose errors aren't in that spread.", "in_another_continuum": {"ωB97M-V in C-PCM": -11.4}}], "free_energy's_parts_kJ_per_mol": {"ωB97M-V energy in a vacuum": 485.1, "ωB97M-V SMD solvation": 634.4, "the protons' cited hydration": -1112.5, "B3LYP-D4 nuclear motion, with spin and symmetry": -25.5, "total with no outer waters": -18.5, "ωB97M-V change to the model with outer waters": 14.6, "total with 12 outer waters": -3.9}, "species": [{"species": "[Ce(SO₄)(H₂O)₇]²⁺", "spin": "singlet", "coordination_number": 9, "shape": "tricapped trigonal prismatic", "bonds_to_the_centre": [{"donor": "sulfuryl O of SO₄", "B3LYP-D4_lengths_Å": [2.323, 2.353], "ωB97M-V_bond_orders": [0.7, 0.65]}, {"donor": "H₂O", "B3LYP-D4_lengths_Å": [2.462, 2.463, 2.463, 2.476, 2.488, 2.497, 2.499], "ωB97M-V_bond_orders": [0.42, 0.42, 0.42, 0.41, 0.41, 0.39, 0.39]}], "ωB97M-V_charges_e": {"Ce": 1.45, "SO₄": -1.1, "H₂O, on average": 0.24}, "most_positive_proton": {"on": "O", "ωB97M-V_charge_e": 0.441, "B3LYP-D4_bond_length_Å": 0.972}, "ωB97M-V_levels_eV": {"highest filled": -10.841, "lowest empty": -2.971}, "ωB97M-V_dipole_D": 32.45, "ωB97M-V_SMD_solvation_energy_kJ_per_mol": -1174.5, "B3LYP-D4_zero_point_energy_kJ_per_mol": 494.8, "symmetry_number": 0.5, "searched": {"relaxations by the learned potential": 880, "constitutions ranked by DFT": 81, "forms that DFT began to relax": 23}, "other_forms": [{"form": "[Ce(SO₄)(H₂O)₇]²⁺", "spin": "singlet", "shape": "square antiprismatic", "donors": {"sulfuryl O of SO₄": 1, "H₂O": 7}, "free_energy_above_it_with_no_outer_waters_kJ_per_mol": {"ωB97M-V": 3.5, "PBE0-D3(BJ)": -6.5, "r²SCAN-D4": 1.2, "LC-ωPBE-D3(BJ)": -2.9}}, {"form": "[Ce(SO₄)(H₂O)₆]²⁺", "spin": "singlet", "shape": "dodecahedral", "donors": {"sulfuryl O of SO₄": 2, "H₂O": 6}, "free_energy_above_it_with_no_outer_waters_kJ_per_mol": {"ωB97M-V": 8.6, "PBE0-D3(BJ)": 1.6, "r²SCAN-D4": 11.0, "LC-ωPBE-D3(BJ)": 0.1}}], "B3LYP-D4_harmonic_wavenumbers_cm⁻¹": "39 62 73 84 95 108 109 114 124 132 136 142 146 157 173 181 185 191 203 214 218 222 227 236 251 251 257 267 272 292 307 312 337 359 378 392 396 432 473 490 507 521 527 547 553 588 592 624 657 703 876 917 1124 1236 1541 1553 1557 1560 1570 1580 1602 3619 3733 3734 3736 3737 3739 3743 3792 3817 3817 3818 3819 3821 3826", "B3LYP-D4_atoms_Å": "Ce 0.000 0.000 0.000; O 1.385 -0.479 1.840; S 2.749 -0.498 1.156; O 2.311 -0.016 -0.232; O 3.669 0.429 1.769; O 3.227 -1.870 1.062; O -1.293 -0.311 2.073; O -2.091 -1.318 -0.369; O 0.547 -2.427 0.056; O 0.428 2.084 1.267; O 0.694 1.862 -1.512; O 0.078 -0.749 -2.343; O -1.959 1.442 -0.388; H -1.827 2.360 -0.677; H 0.189 2.053 2.209; H 0.301 -2.968 -0.711; H 0.096 2.090 -2.243; H -0.246 -1.632 -2.586; H -2.163 -1.771 -1.225; H -0.838 -0.062 2.895; H -2.260 -1.997 0.306; H 1.466 -2.670 0.288; H 1.579 1.772 -1.904; H -2.671 1.074 -0.937; H -2.163 0.122 2.101; H -0.214 -0.146 -3.047; H 0.030 2.895 0.910", "forms_compared_with_outer_waters": {"about": "Each is from its own search, and as DFT left it. Their free energies are by ωB97M-V and B3LYP-D4's vibrations, since the learned potential's were in doubt here.", "forms": [{"form": "[Ce(SO₄)(H₂O)₇]²⁺", "spin": "singlet", "shape": "tricapped trigonal prismatic", "donors": {"sulfuryl O of SO₄": 2, "H₂O": 7}, "free_energy_kJ_per_mol": 0}, {"form": "[Ce(SO₄)(H₂O)₇]²⁺", "spin": "singlet", "shape": "square antiprismatic", "donors": {"sulfuryl O of SO₄": 1, "H₂O": 7}, "free_energy_kJ_per_mol": 5}]}, "its_clusters_with_outer_waters": [{"hydrogen_bonds_given_to_the_outer_waters": 12, "hydrogen_bonds_taken_from_them": 5, "ωB97M-V_charge_on_them_e": 0.68, "B3LYP-D4_bonds_to_the_centre_Å": {"sulfuryl O of SO₄": [2.396, 2.397], "H₂O": [2.384, 2.435, 2.457, 2.475, 2.484, 2.499, 2.546]}, "ωB97M-V_chemical_potential_less_that_with_no_outer_waters_kJ_per_mol": -36.8}], "the_first_cluster's_B3LYP-D4_atoms_Å": "Ce 0.000 0.000 0.000; O 1.716 -0.034 1.673; S 2.961 -0.227 0.812; O 2.324 -0.129 -0.571; O 3.926 0.829 1.024; O 3.481 -1.574 1.019; O -0.996 0.448 2.232; O -1.953 -1.317 0.368; O 0.734 -2.376 0.548; O 0.672 2.298 0.551; O 0.246 1.458 -1.985; O -0.228 -1.273 -2.063; O -2.061 1.289 -0.577; H -1.868 2.255 -0.667; H 0.679 2.473 1.524; H 0.507 -3.029 -0.166; H -0.349 1.262 -2.725; H -0.296 -2.257 -1.958; H -2.618 -1.593 -0.317; H -0.555 1.211 2.696; H -1.861 -2.075 1.006; H 1.684 -2.490 0.744; H 1.165 1.515 -2.366; H -2.742 1.212 0.136; H -1.948 0.690 2.126; H -1.037 -0.968 -2.542; H 0.070 2.966 0.148; O 2.056 1.443 5.068; H 1.795 1.592 5.989; H 1.896 0.478 4.900; O -2.613 -4.531 -0.390; H -3.094 -3.774 -0.785; H -2.421 -4.249 0.525; O 1.617 -1.131 4.263; H 1.671 -0.841 3.329; H 0.670 -1.362 4.377; O -0.219 -3.888 -1.442; H -1.087 -4.245 -1.109; H 0.223 -4.598 -1.929; O -3.606 1.062 1.658; H -4.250 0.341 1.744; H -4.042 1.849 2.023; O 0.386 2.505 3.250; H 1.012 2.179 3.955; H -0.080 3.267 3.624; O -1.159 -1.593 4.123; H -1.175 -0.830 3.499; H -1.778 -1.367 4.833; O -2.566 -0.160 -2.916; H -2.792 0.323 -3.725; H -2.518 0.505 -2.192; O -1.248 3.894 -0.620; H -1.723 4.556 -0.092; H -1.046 4.329 -1.463; O -1.487 -3.373 2.050; H -0.557 -3.312 1.756; H -1.494 -2.878 2.903; O -3.742 -2.146 -1.470; H -3.470 -1.490 -2.156; H -4.656 -1.920 -1.237; O 2.815 1.522 -2.724; H 2.954 0.861 -2.014; H 3.029 1.059 -3.549"}, {"species": "[Ce(SO₄)(OH)(H₂O)₇]⁺", "spin": "singlet", "coordination_number": 9, "shape": "tricapped trigonal prismatic", "bonds_to_the_centre": [{"donor": "sulfuryl O of SO₄", "B3LYP-D4_lengths_Å": [2.281], "ωB97M-V_bond_orders": [0.73]}, {"donor": "OH", "B3LYP-D4_lengths_Å": [2.091], "ωB97M-V_bond_orders": [1.27]}, {"donor": "H₂O", "B3LYP-D4_lengths_Å": [2.492, 2.517, 2.544, 2.552, 2.567, 2.575, 2.671], "ωB97M-V_bond_orders": [0.4, 0.36, 0.34, 0.34, 0.34, 0.32, 0.26]}], "ωB97M-V_charges_e": {"Ce": 1.37, "SO₄": -1.37, "H₂O, on average": 0.17, "OH": -0.21}, "most_positive_proton": {"on": "O", "ωB97M-V_charge_e": 0.434, "B3LYP-D4_bond_length_Å": 0.97}, "ωB97M-V_levels_eV": {"highest filled": -10.174, "lowest empty": -1.946}, "ωB97M-V_dipole_D": 28.56, "ωB97M-V_SMD_solvation_energy_kJ_per_mol": -571.0, "B3LYP-D4_zero_point_energy_kJ_per_mol": 521.9, "symmetry_number": 0.5, "searched": {"relaxations by the learned potential": 880, "constitutions ranked by DFT": 114, "forms that DFT began to relax": 23}, "other_forms": [{"form": "[Ce(SO₄)(OH)(H₂O)₆]⁺", "spin": "singlet", "shape": "dodecahedral", "donors": {"sulfuryl O of SO₄": 1, "OH": 1, "H₂O": 6}, "free_energy_above_it_with_no_outer_waters_kJ_per_mol": {"ωB97M-V": -12.2, "PBE0-D3(BJ)": -17.2, "r²SCAN-D4": -9.3, "LC-ωPBE-D3(BJ)": -17.9}}, {"form": "[Ce(SO₄)(OH)(H₂O)₅]⁺", "spin": "singlet", "shape": "square antiprismatic", "donors": {"sulfuryl O of SO₄": 2, "H₂O": 5, "OH": 1}, "free_energy_above_it_with_no_outer_waters_kJ_per_mol": {"ωB97M-V": -18.5, "PBE0-D3(BJ)": -22.1, "r²SCAN-D4": -14.1, "LC-ωPBE-D3(BJ)": -27.9}}], "B3LYP-D4_harmonic_wavenumbers_cm⁻¹": "28 35 55 79 84 89 97 104 116 118 126 129 141 149 156 159 163 166 174 183 189 201 205 214 217 221 230 239 246 257 260 288 330 348 349 354 360 369 379 390 427 434 455 478 481 490 500 506 516 570 574 612 621 823 861 875 996 1089 1167 1529 1551 1558 1560 1567 1596 1597 3267 3308 3731 3745 3747 3754 3757 3767 3794 3799 3826 3828 3830 3836 3839", "B3LYP-D4_atoms_Å": "Ce 0.000 0.000 0.000; O -1.533 -1.657 0.331; S -1.847 -2.847 1.256; O -3.083 -3.466 0.794; O -1.972 -2.288 2.621; O -0.688 -3.761 1.164; O 2.261 0.469 1.139; O -1.180 0.644 -2.128; O 0.236 2.076 0.082; O -0.279 -0.210 2.468; O -2.248 1.029 0.635; O 1.914 0.270 -1.653; O 1.359 -2.077 0.656; O 0.050 -1.765 -2.004; H 2.252 1.207 1.770; H 2.558 -0.308 1.640; H -0.930 0.016 -2.827; H -1.009 1.532 -2.478; H 1.065 2.525 -0.154; H 0.539 -0.402 2.953; H -0.914 -0.939 2.699; H -2.812 0.442 1.163; H -2.180 1.854 1.142; H 2.609 0.850 -1.302; H 1.661 0.647 -2.512; H 0.729 -2.823 0.833; H 1.918 -2.372 -0.080; H -0.317 -2.612 -1.705; H 0.949 -1.966 -2.310", "forms_compared_with_outer_waters": {"about": "Each is from its own search, and as DFT left it. Their free energies are by ωB97M-V and the learned potential's vibrations, and are unsure by about 10 kJ/mol. ", "forms": [{"form": "[Ce(SO₄)(OH)(H₂O)₇]⁺", "spin": "singlet", "shape": "capped square antiprismatic", "donors": {"sulfuryl O of SO₄": 1, "H₂O": 7, "OH": 1}, "free_energy_kJ_per_mol": 0}, {"form": "[Ce(SO₄)(OH)(H₂O)₆]⁺", "spin": "singlet", "shape": "square antiprismatic", "donors": {"sulfuryl O of SO₄": 1, "OH": 1, "H₂O": 6}, "free_energy_kJ_per_mol": 4}, {"form": "[Ce(SO₄)(OH)(H₂O)₅]⁺", "spin": "singlet", "shape": "square antiprismatic", "donors": {"sulfuryl O of SO₄": 2, "H₂O": 5, "OH": 1}, "free_energy_kJ_per_mol": 10}]}, "its_clusters_with_outer_waters": [{"hydrogen_bonds_given_to_the_outer_waters": 12, "hydrogen_bonds_taken_from_them": 7, "ωB97M-V_charge_on_them_e": 0.36, "B3LYP-D4_bonds_to_the_centre_Å": {"sulfuryl O of SO₄": [2.305], "OH": [2.129], "H₂O": [2.48, 2.508, 2.517, 2.527, 2.58, 2.582, 2.593]}, "ωB97M-V_chemical_potential_less_that_with_no_outer_waters_kJ_per_mol": -20.2}], "the_first_cluster's_B3LYP-D4_atoms_Å": "Ce 0.000 0.000 0.000; O -1.553 -1.624 0.511; S -1.905 -2.721 1.501; O -2.885 -3.600 0.855; O -2.446 -2.066 2.710; O -0.657 -3.453 1.826; O 2.041 0.853 1.333; O -1.343 0.325 -2.115; O 0.318 2.057 -0.447; O -0.414 0.078 2.472; O -2.093 1.232 0.503; O 2.053 0.037 -1.584; O 1.385 -1.835 1.026; O 0.141 -1.919 -1.718; H 1.746 1.603 1.918; H 2.339 0.140 1.918; H -0.703 0.274 -2.865; H -1.697 1.233 -2.150; H 1.208 2.424 -0.565; H 0.304 -0.196 3.106; H -1.200 -0.436 2.738; H -2.796 0.789 1.045; H -1.880 2.073 0.980; H 2.613 0.830 -1.421; H 1.683 0.138 -2.493; H 0.776 -2.554 1.319; H 1.998 -2.226 0.359; H -0.613 -2.561 -1.711; H 0.954 -2.450 -1.654; O -4.006 0.120 2.079; H -3.564 -0.715 2.355; H -4.800 -0.159 1.598; O 2.891 -2.518 -1.131; H 3.803 -2.830 -1.215; H 2.884 -1.570 -1.395; O -0.518 5.272 -0.039; H -0.810 4.778 -0.832; H 0.442 5.071 0.054; O 0.704 0.291 -3.976; H 0.824 1.095 -4.506; H 0.770 -0.444 -4.606; O 2.163 4.668 0.610; H 1.904 4.162 1.412; H 2.660 4.013 0.081; O 3.380 2.275 -0.591; H 4.342 2.355 -0.679; H 3.219 1.775 0.240; O 0.455 -3.307 4.352; H 1.126 -4.004 4.393; H 0.040 -3.402 3.464; O -1.359 3.374 -2.047; H -0.692 2.878 -1.501; H -0.927 3.520 -2.902; O -1.374 3.514 1.849; H -1.139 4.220 1.188; H -2.027 3.910 2.444; O -1.973 -3.657 -1.819; H -2.365 -3.740 -0.922; H -1.718 -4.559 -2.066; O 1.191 3.021 2.673; H 1.325 3.124 3.627; H 0.225 3.166 2.511; O 1.358 -0.737 4.318; H 1.117 -1.698 4.361; H 2.300 -0.721 4.094"}], "run_times": ["a search by a learned potential (OrbMol-v2, with a cheap continuum), with single points by B3LYP-D4 in C-PCM water in PySCF, 2 runs (29 to 30 atoms): 660 to 1,193 s each on 16 vCPUs (AMD EPYC).", "relaxation of the likeliest forms by B3LYP-D4 in C-PCM water, in PySCF, 7 runs (24 to 30 atoms): 906 to 3,121 s each on 16 vCPUs (AMD EPYC, Intel Xeon).", "a search by a learned potential (OrbMol-v2, with a cheap continuum), with single points and forces by B3LYP-D4 in C-PCM water in PySCF, 4 runs (29 to 30 atoms): 1,096 to 1,424 s each on 16 vCPUs (AMD EPYC, Intel Xeon).", "a search by a learned potential (OrbMol-v2, with a cheap continuum and a closed-shell stand-in for the centre), with single points and forces by B3LYP-D4 in C-PCM water in PySCF, 2 runs (29 to 30 atoms): 1,418 to 1,492 s each on 16 vCPUs (Intel Xeon).", "a search by a learned potential (OrbMol-v2, with a cheap continuum), with single points by B3LYP-D4 in C-PCM water in PySCF (3 atoms): 18 s on 8 vCPUs (AMD EPYC).", "relaxation of the likeliest forms by B3LYP-D4 in C-PCM water, in PySCF (3 atoms): 17 s on 4 vCPUs (AMD EPYC).", "vibrations by B3LYP-D4 in C-PCM water, in PySCF (3 atoms): 5 s on 4 vCPUs (AMD EPYC).", "def2-TZVPD single points in PySCF, in four functionals in SMD water, and in ωB97M-V also in C-PCM and a vacuum, 3 runs (3 to 20 atoms): 11 to 1,620 s each on 4 vCPUs (AMD EPYC).", "def2-TZVPD single points in PySCF, in four functionals in SMD water, and in ωB97M-V also in C-PCM and a vacuum, 20 runs (23 to 30 atoms): 788 to 1,449 s each on 8 vCPUs (AMD EPYC, Intel Xeon).", "vibrations by B3LYP-D4 in C-PCM water, in PySCF, 3 runs (27 to 29 atoms): 1,138 to 1,377 s each on 32 vCPUs (AMD EPYC, Intel Xeon).", "vibrations by B3LYP-D4 in C-PCM water, in PySCF, 3 runs (23 to 26 atoms): 1,228 to 1,775 s each on 16 vCPUs (AMD EPYC, Intel Xeon).", "a search of outer waters by a learned potential (OrbMol-v2, with a cheap continuum), 5 runs (59 to 65 atoms): 1,000 to 1,457 s each on 32 vCPUs (AMD EPYC, Intel Xeon).", "relaxation with outer waters by B3LYP-D4 in C-PCM water, in PySCF, 10 runs (59 to 65 atoms): 1,242 to 4,468 s each on 32 vCPUs (AMD EPYC, Intel Xeon).", "a search of outer waters by a learned potential (OrbMol-v2, with a cheap continuum), with a closed-shell stand-in for the centre, 5 runs (59 to 65 atoms): 1,124 to 2,080 s each on 32 vCPUs (AMD EPYC, Intel Xeon).", "def2-TZVPD single points in PySCF, in three functionals in SMD water, 4 runs (59 to 63 atoms): 1,874 to 2,292 s each on 32 vCPUs (AMD EPYC, Intel Xeon).", "vibrations with outer waters by B3LYP-D4 in C-PCM water, in PySCF, 13 runs (63 to 65 atoms): 3,206 to 8,098 s each on 32 vCPUs (AMD EPYC, Intel Xeon).", "a search for forms with more bound waters by a learned potential (OrbMol-v2, with a cheap continuum), with single points by B3LYP-D4 in C-PCM water in PySCF (29 atoms): 140 s on 8 vCPUs (Intel Xeon).", "def2-TZVPD single points in PySCF, in three functionals in SMD water (65 atoms): 1,487 s on 60 vCPUs (Intel Xeon)."]}